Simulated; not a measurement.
{"material": "amorphous B₀.₇Sc₀.₃O₀.₉₁N₀.₃₉ on 4H-SiC", "family": "amorphous insulators on GaN and silicon carbide", "design": {"channel": "4H-SiC", "host": "B", "guest": "Sc", "share": 0.3, "nitrogen": 0.3}, "what": "one cell of amorphous B₀.₇Sc₀.₃O₀.₉₁N₀.₃₉", "formula": "Sc17B39N22O51", "method": "Quenched from the melt with the learned potential PET-MAD, which also gave the vibrations, and relaxed with its cell in r²SCAN (our DFT code). The gap with vibrations is from one snapshot, so its difference from the gap at rest is noisy. A gap is at Γ. It passes over one filled level for every 20 anions, and up to as many empty ones that are spread over fewer than ten atoms. The optical permittivity is from r²SCAN in VASP.", "check_against_measurements": {"summary": "Barriers for holes were compared with 18 photoemission values from three groups, mostly of simple oxides on GaN. A change of insulator within one group's values was 0.63 eV off, against 1.03 eV for predicting no change, but among the metal oxides alone it was hardly better than predicting no change. Barriers for electrons failed the same check (1.6 eV off, no better than no change), and oxynitrides, the interface's own dipole and the other properties are unchecked.", "properties": {"barrier for holes": {"bar": "missed, with an error in a change of 0.63 eV, where 0.5 was allowed and predicting no change gives 1.03", "least_change_taken_as_resolved": "0.65 eV"}}, "failed": {"barrier for electrons": "an error in a change of 1.63 eV, against a bar of 0.50 and 1.60 for predicting no change"}}, "known_limit": "Against 12 measured cases on GaN and SiC, ten of this method's conduction edges were within about 0.8 eV, as often high as low. MgO's was about 3 eV too low, and that of an oxide of Al and Ti 1.5 eV too high. So a change in the barrier for electrons between insulators was no better than predicting none.", "caveats": ["By our own rule, a cell is partly crystallised if its cations' strongest Bragg peak is over half a perfect crystal's. Glassy ones have 0.15 to 0.4 of it, and some lie between.", "The hybrid's gaps of these glasses can miss those of real films by about 2 eV either way. Silica's is 9.9 eV against a measured 8.9 (Afanas'ev and Stesmans, 2000), and MgO's barriers on GaN are 2.3 eV for holes and 0.1 for electrons, against a measured 1.2 and 2.8 (Supardan and colleagues, 2019)."], "quench_ps": 14.7, "partly_crystallised": false, "density_g_cm3": 2.366, "optical_permittivity_zz": 3.141, "gap_ev": {"r2scan": 3.651, "hse06": 4.733, "dielectric_dependent_pbe0": 6.133, "dielectric_dependent_pbe0_with_vibrations": 5.972}, "cations": {"B": {"anions_around": 2.923, "median_bond_angstrom": 1.401}, "Sc": {"anions_around": 6.059, "median_bond_angstrom": 2.175}}, "largest_force_left_ev_angstrom": 0.045, "structure_from_learned_potential": {"lattice_angstrom": [[11.829, 0.0, 0.0], [0.0, 11.829, 0.0], [0.0, 0.0, 11.829]], "sites_fractional": [["O", 0.2929, 0.5239, 0.6699], ["O", 0.1383, 0.4184, 0.0057], ["N", 0.0522, 0.8122, 0.1883], ["B", 0.9114, 0.3779, 0.2663], ["N", 0.7618, 0.0655, 0.5859], ["B", 0.7688, 0.9864, 0.4968], ["N", 0.9378, 0.3482, 0.7916], ["N", 0.7565, 0.4365, 0.5403], ["Sc", 0.5541, 0.8933, 0.1356], ["O", 0.4818, 0.6419, 0.3393], ["O", 0.0378, 0.8816, 0.705], ["N", 0.1023, 0.0111, 0.2517], ["O", 0.6736, 0.575, 0.6528], ["N", 0.03, 0.3448, 0.3066], ["Sc", 0.8633, 0.5608, 0.4158], ["O", 0.9422, 0.6507, 0.2864], ["O", 0.1932, 0.0532, 0.0683], ["B", 0.1027, 0.0743, 0.1495], ["O", 0.1075, 0.8824, 0.0016], ["Sc", 0.5815, 0.6035, 0.4891], ["B", 0.7062, 0.7757, 0.4966], ["B", 0.4348, 0.6034, 0.0951], ["O", 0.4931, 0.0474, 0.1097], ["Sc", 0.4346, 0.8841, 0.8358], ["B", 0.4967, 0.7069, 0.9313], ["B", 0.8133, 0.3577, 0.4647], ["Sc", 0.0506, 0.3375, 0.1242], ["Sc", 0.4848, 0.1684, 0.2418], ["B", 0.8042, 0.1823, 0.5875], ["O", 0.4425, 0.1211, 0.6917], ["N", 0.1106, 0.4673, 0.7168], ["B", 0.9266, 0.6917, 0.6402], ["B", 0.8387, 0.2851, 0.7944], ["B", 0.9352, 0.8517, 0.7534], ["O", 0.6137, 0.071, 0.2972], ["B", 0.2215, 0.4768, 0.7535], ["O", 0.076, 0.1202, 0.4647], ["Sc", 0.193, 0.0177, 0.4312], ["Sc", 0.6346, 0.3864, 0.6746], ["B", 0.7719, 0.5348, 0.6058], ["O", 0.63, 0.3129, 0.2155], ["N", 0.8353, 0.2393, 0.4821], ["O", 0.5863, 0.3331, 0.9868], ["B", 0.6571, 0.3205, 0.8895], ["N", 0.8242, 0.4005, 0.3498], ["B", 0.0219, 0.4068, 0.7573], ["Sc", 0.6761, 0.7374, 0.7398], ["N", 0.8631, 0.7652, 0.7108], ["Sc", 0.3329, 0.7206, 0.2931], ["B", 0.0857, 0.814, 0.623], ["B", 0.5208, 0.5558, 0.2742], ["O", 0.3625, 0.2133, 0.863], ["O", 0.6331, 0.9179, 0.7874], ["N", 0.1911, 0.8453, 0.3484], ["Sc", 0.6448, 0.1215, 0.7088], ["B", 0.9924, 0.7284, 0.2385], ["B", 0.2769, 0.9254, 0.6201], ["O", 0.2756, 0.4491, 0.855], ["B", 0.3802, 0.1153, 0.5887], ["B", 0.0805, 0.4167, 0.3931], ["N", 0.895, 0.3831, 0.1484], ["O", 0.5814, 0.4763, 0.3364], ["O", 0.7097, 0.6415, 0.8643], ["O", 0.8419, 0.1575, 0.2262], ["O", 0.3291, 0.8853, 0.7131], ["B", 0.7787, 0.1513, 0.9434], ["N", 0.04, 0.7051, 0.5972], ["O", 0.9156, 0.8301, 0.0381], ["O", 0.464, 0.6061, 0.98], ["Sc", 0.4513, 0.3653, 0.8835], ["B", 0.6972, 0.9571, 0.8732], ["B", 0.2401, 0.4262, 0.9655], ["Sc", 0.7254, 0.201, 0.3446], ["O", 0.2452, 0.6832, 0.4552], ["N", 0.4286, 0.8617, 0.2557], ["O", 0.4665, 0.4359, 0.7288], ["O", 0.5872, 0.2675, 0.8028], ["B", 0.1997, 0.9515, 0.0056], ["O", 0.4548, 0.5247, 0.5536], ["O", 0.7428, 0.8909, 0.9588], ["B", 0.5859, 0.3606, 0.313], ["O", 0.6796, 0.4408, 0.8398], ["B", 0.2034, 0.7912, 0.4569], ["O", 0.8397, 0.1103, 0.0315], ["O", 0.6938, 0.8973, 0.2339], ["B", 0.5108, 0.2453, 0.496], ["O", 0.2992, 0.9383, 0.9532], ["O", 0.0167, 0.4913, 0.4577], ["O", 0.7173, 0.0739, 0.8751], ["Sc", 0.7358, 0.3751, 0.082], ["N", 0.1997, 0.4301, 0.419], ["B", 0.1184, 0.892, 0.2647], ["O", 0.5004, 0.7236, 0.8167], ["N", 0.3058, 0.0286, 0.5645], ["B", 0.3878, 0.9603, 0.2851], ["N", 0.0221, 0.1613, 0.1274], ["O", 0.7329, 0.5215, 0.0184], ["B", 0.4229, 0.1331, 0.8054], ["Sc", 0.1469, 0.563, 0.5512], ["O", 0.3396, 0.4017, 0.0281], ["N", 0.7826, 0.2354, 0.6983], ["O", 0.9106, 0.9115, 0.8526], ["O", 0.7784, 0.0224, 0.3818], ["N", 0.1833, 0.8605, 0.5593], ["O", 0.5065, 0.8045, 0.9962], ["O", 0.3765, 0.2314, 0.1188], ["O", 0.8741, 0.59, 0.5997], ["B", 0.407, 0.4967, 0.6516], ["B", 0.343, 0.3413, 0.1326], ["O", 0.3441, 0.6528, 0.1413], ["B", 0.0245, 0.8433, 0.0706], ["B", 0.6958, 0.9872, 0.2997], ["O", 0.4712, 0.0519, 0.8722], ["B", 0.8582, 0.876, 0.948], ["O", 0.7695, 0.8708, 0.5022], ["N", 0.3187, 0.3866, 0.2368], ["N", 0.5462, 0.2742, 0.3842], ["Sc", 0.37, 0.0957, 0.0089], ["O", 0.5854, 0.2481, 0.5826], ["O", 0.6098, 0.7623, 0.5606], ["Sc", 0.9921, 0.1657, 0.3396], ["N", 0.7742, 0.2692, 0.9115], ["B", 0.2648, 0.4061, 0.3306], ["B", 0.7092, 0.538, 0.9091], ["O", 0.4054, 0.197, 0.5091], ["O", 0.7366, 0.6815, 0.4325], ["B", 0.9, 0.1458, 0.1269], ["O", 0.3536, 0.0595, 0.3127], ["O", 0.5119, 0.5434, 0.161]]}, "structure_after_r2scan": {"lattice_angstrom": [[11.719, -0.022, 0.096], [-0.022, 11.704, -0.442], [0.096, -0.442, 11.836]], "sites_fractional": [["O", 0.2956, 0.5345, 0.6802], ["O", 0.1363, 0.4236, 0.0123], ["N", 0.0404, 0.8087, 0.195], ["B", 0.9133, 0.3633, 0.2665], ["N", 0.7791, 0.0581, 0.5935], ["B", 0.7644, 0.981, 0.4983], ["N", 0.9417, 0.3546, 0.8002], ["N", 0.7651, 0.4263, 0.5467], ["Sc", 0.5599, 0.8997, 0.1243], ["O", 0.4798, 0.6462, 0.3412], ["O", 0.0372, 0.8882, 0.7202], ["N", 0.0929, 0.014, 0.2525], ["O", 0.6694, 0.575, 0.6504], ["N", 0.0367, 0.3415, 0.298], ["Sc", 0.8681, 0.5502, 0.4185], ["O", 0.9479, 0.6379, 0.2894], ["O", 0.192, 0.0404, 0.0717], ["B", 0.0953, 0.0681, 0.1487], ["O", 0.0999, 0.8656, 0.0095], ["Sc", 0.5739, 0.6126, 0.4909], ["B", 0.7165, 0.7728, 0.4936], ["B", 0.4471, 0.5975, 0.0916], ["O", 0.4781, 0.0458, 0.0909], ["Sc", 0.4265, 0.8702, 0.8321], ["B", 0.4977, 0.6957, 0.9254], ["B", 0.8236, 0.3451, 0.4699], ["Sc", 0.0475, 0.3252, 0.1135], ["Sc", 0.486, 0.1744, 0.2203], ["B", 0.8154, 0.177, 0.5901], ["O", 0.4522, 0.1248, 0.6878], ["N", 0.1111, 0.4764, 0.7205], ["B", 0.9257, 0.6948, 0.6443], ["B", 0.8415, 0.2911, 0.7985], ["B", 0.9332, 0.8586, 0.767], ["O", 0.6202, 0.0694, 0.2497], ["B", 0.2217, 0.4874, 0.7598], ["O", 0.0959, 0.1423, 0.4694], ["Sc", 0.2083, 0.0332, 0.4279], ["Sc", 0.6403, 0.3838, 0.6747], ["B", 0.7713, 0.5331, 0.6055], ["O", 0.6252, 0.3093, 0.21], ["N", 0.8468, 0.2261, 0.4822], ["O", 0.5823, 0.3471, 0.9867], ["B", 0.6564, 0.3294, 0.889], ["N", 0.8263, 0.3812, 0.3543], ["B", 0.0235, 0.4145, 0.762], ["Sc", 0.6789, 0.7356, 0.7458], ["N", 0.861, 0.7709, 0.7184], ["Sc", 0.3344, 0.7263, 0.2876], ["B", 0.0849, 0.8198, 0.6306], ["B", 0.5237, 0.5576, 0.2737], ["O", 0.3621, 0.2163, 0.8612], ["O", 0.6304, 0.9098, 0.7968], ["N", 0.1874, 0.8552, 0.3492], ["Sc", 0.6495, 0.123, 0.7054], ["B", 0.9887, 0.7205, 0.2431], ["B", 0.2813, 0.9219, 0.6145], ["O", 0.2735, 0.4588, 0.8605], ["B", 0.3922, 0.11, 0.5855], ["B", 0.0885, 0.4146, 0.3884], ["N", 0.8886, 0.3614, 0.1504], ["O", 0.5812, 0.479, 0.3363], ["O", 0.7108, 0.6504, 0.8741], ["O", 0.8528, 0.1331, 0.239], ["O", 0.3353, 0.8771, 0.7008], ["B", 0.772, 0.1617, 0.9464], ["N", 0.04, 0.7077, 0.6018], ["O", 0.9002, 0.8439, 0.0532], ["O", 0.4758, 0.5933, 0.9749], ["Sc", 0.4499, 0.3755, 0.8806], ["B", 0.69, 0.9634, 0.8805], ["B", 0.2387, 0.4329, 0.9698], ["Sc", 0.7254, 0.198, 0.3404], ["O", 0.2366, 0.6872, 0.4431], ["N", 0.4273, 0.8666, 0.243], ["O", 0.4662, 0.433, 0.7224], ["O", 0.5872, 0.2714, 0.801], ["B", 0.1932, 0.9353, 0.0054], ["O", 0.452, 0.5281, 0.5553], ["O", 0.7303, 0.9096, 0.9742], ["B", 0.5839, 0.3598, 0.3125], ["O", 0.6802, 0.4475, 0.8419], ["B", 0.1947, 0.7968, 0.4529], ["O", 0.8177, 0.1269, 0.0419], ["O", 0.6798, 0.8767, 0.2434], ["B", 0.5176, 0.2399, 0.4917], ["O", 0.289, 0.9203, 0.943], ["O", 0.0226, 0.4899, 0.4582], ["O", 0.7119, 0.0802, 0.8749], ["Sc", 0.7311, 0.3865, 0.0833], ["N", 0.2071, 0.4274, 0.4174], ["B", 0.1108, 0.8954, 0.2688], ["O", 0.4955, 0.7065, 0.8108], ["N", 0.3196, 0.0192, 0.5591], ["B", 0.3861, 0.9678, 0.2733], ["N", 0.0167, 0.1475, 0.1099], ["O", 0.7506, 0.5297, 0.0189], ["B", 0.4208, 0.1313, 0.8005], ["Sc", 0.1524, 0.5672, 0.5537], ["O", 0.3388, 0.4081, 0.0294], ["N", 0.7864, 0.2409, 0.6988], ["O", 0.9035, 0.9186, 0.8701], ["O", 0.722, 0.0254, 0.3993], ["N", 0.1776, 0.8645, 0.5622], ["O", 0.5035, 0.7975, 0.9916], ["O", 0.3638, 0.2343, 0.1115], ["O", 0.8729, 0.5919, 0.5994], ["B", 0.4081, 0.5, 0.6542], ["B", 0.3467, 0.3494, 0.1303], ["O", 0.3522, 0.6456, 0.1373], ["B", 0.0121, 0.8412, 0.0806], ["B", 0.6766, 0.9794, 0.296], ["O", 0.4566, 0.0438, 0.8605], ["B", 0.8471, 0.8884, 0.964], ["O", 0.7853, 0.8654, 0.486], ["N", 0.3447, 0.4019, 0.2394], ["N", 0.548, 0.2746, 0.3822], ["Sc", 0.3539, 0.0931, 0.9981], ["O", 0.5984, 0.2388, 0.5728], ["O", 0.6215, 0.7715, 0.5642], ["Sc", 0.9967, 0.1688, 0.3537], ["N", 0.7728, 0.2781, 0.9135], ["B", 0.2809, 0.4109, 0.3312], ["B", 0.7162, 0.5464, 0.9139], ["O", 0.4126, 0.1898, 0.5072], ["O", 0.7381, 0.6691, 0.4325], ["B", 0.895, 0.1419, 0.131], ["O", 0.3528, 0.0707, 0.3029], ["O", 0.5272, 0.5466, 0.1585]]}, "run_times": ["r²SCAN and HSE06 on the channel's crystal in our DFT code (8 atoms): 8 s on 16 vCPUs (Intel Xeon).", "melt, quench and vibrations of the glass with PET-MAD, 6 runs (129 atoms): 2,625 to 3,085 s each on 4 vCPUs (AMD EPYC).", "r²SCAN relaxation of the glass in our DFT code, 6 runs (129 atoms): 164 to 560 s each on 16 vCPUs (AMD EPYC, Intel Xeon).", "levels of the glass in our DFT code, once with HSE06 and twice with dielectric-dependent PBE0, 6 runs (129 atoms): 253 to 499 s each on 16 vCPUs (AMD EPYC).", "melt and quench of the insulator on the channel with PET-MAD, 10 runs (303 atoms): 609 to 1,856 s each on 16 vCPUs (AMD EPYC, Intel Xeon).", "r²SCAN relaxation of the stack in our DFT code, 10 runs (399 atoms): 213 to 675 s each on 16 vCPUs (Intel Xeon)."]}